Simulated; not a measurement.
{"material": "amorphous Al₀.₇Ti₀.₃O₁.₂N₀.₃ on GaN", "family": "amorphous insulators on GaN and silicon carbide", "design": {"channel": "GaN", "host": "Al", "guest": "Ti", "share": 0.3, "nitrogen": 0.2}, "what": "one periodic stack of amorphous Al₀.₇Ti₀.₃O₁.₂N₀.₃ and GaN(0001), with two interfaces", "formula": "Al35Ga120Ti15H18N137O66", "method": "Quenched from the melt with the learned potential PET-MAD, and partly relaxed in r²SCAN with the channel's inner planes held. The barriers use this stack's line-up, HSE06 edges for the channel, and dielectric-dependent PBE0 edges for the vibrating glass. The channel is two mirrored halves, whose backs are capped with hydrogen and face each other across a gap.", "check_against_measurements": {"summary": "Barriers for holes were compared with 18 photoemission values from three groups, mostly of simple oxides on GaN. A change of insulator within one group's values was 0.63 eV off, against 1.03 eV for predicting no change, but among the metal oxides alone it was hardly better than predicting no change. Barriers for electrons failed the same check (1.6 eV off, no better than no change), and oxynitrides, the interface's own dipole and the other properties are unchecked.", "properties": {"barrier for holes": {"bar": "missed, with an error in a change of 0.63 eV, where 0.5 was allowed and predicting no change gives 1.03", "least_change_taken_as_resolved": "0.65 eV"}}, "failed": {"barrier for electrons": "an error in a change of 1.63 eV, against a bar of 0.50 and 1.60 for predicting no change"}}, "known_limit": "Against 12 measured cases on GaN and SiC, ten of this method's conduction edges were within about 0.8 eV, as often high as low. MgO's was about 3 eV too low, and that of an oxide of Al and Ti 1.5 eV too high. So a change in the barrier for electrons between insulators was no better than predicting none.", "caveats": ["By our own rule, a cell is partly crystallised if its cations' strongest Bragg peak is over half a perfect crystal's. Glassy ones have 0.15 to 0.4 of it, and some lie between.", "The hybrid's gaps of these glasses can miss those of real films by about 2 eV either way. Silica's is 9.9 eV against a measured 8.9 (Afanas'ev and Stesmans, 2000), and MgO's barriers on GaN are 2.3 eV for holes and 0.1 for electrons, against a measured 1.2 and 2.8 (Supardan and colleagues, 2019)."], "why_null": "On GaN, this method put the conduction edge about 3 eV too low for MgO, and 1.5 eV too high for an oxide of Al and Ti, so it gives no barrier for electrons for insulators like those.", "against_photoemission": "This very pair wasn't compared. In the check's Al₀.₆₄Ti₀.₃₆O₁.₆₈ on GaN, the insulator's conduction edge over the channel's valence edge is 1.55 eV above one group's measured value, and the barrier for holes is 0.66 eV above one group's measured value. Nitrogen moves the valence edge, and this design may miss by another amount.", "quench_ps": 13.8, "partly_crystallised": false, "strongest_bragg_peak_of_the_cations": 0.206, "barriers_ev": {"electrons": null, "holes": 0.636}, "r2scan_gap_at_one_k_point_ev": 1.825, "largest_force_left_ev_angstrom": 0.064, "structure_from_learned_potential": {"lattice_angstrom": [[9.567, 5.524, 0.0], [-9.567, 5.524, 0.0], [0.0, 0.0, 45.633]], "sites_fractional": [["Ga", 0.0048, 0.503, 0.616], ["Ga", 0.1706, 0.8334, 0.6119], ["Ga", 0.0, 0.9996, 0.613], ["Ga", 0.1605, 0.326, 0.6161], ["Ga", 0.3355, 0.6615, 0.6151], ["Ga", 0.3371, 0.1641, 0.6138], ["Ga", 0.5029, 0.4954, 0.6134], ["Ga", 0.6702, 0.8281, 0.6161], ["Ga", 0.5009, 0.9952, 0.6121], ["Ga", 0.6702, 0.3361, 0.6137], ["Ga", 0.8426, 0.6684, 0.6173], ["Ga", 0.8253, 0.1634, 0.616], ["N", 0.1711, 0.6642, 0.6004], ["N", 0.3361, 0.9981, 0.5988], ["N", 0.1697, 0.1673, 0.6011], ["N", 0.3308, 0.4915, 0.6013], ["N", 0.5015, 0.826, 0.6006], ["N", 0.5034, 0.3322, 0.5996], ["N", 0.673, 0.6637, 0.6015], ["N", 0.8296, 0.9991, 0.6005], ["N", 0.6649, 0.1669, 0.6002], ["N", 0.8397, 0.5024, 0.6013], ["N", 0.0032, 0.8346, 0.6], ["N", 0.9961, 0.3308, 0.6021], ["Ga", 0.1673, 0.6658, 0.5577], ["Ga", 0.3337, 1.0, 0.5569], ["Ga", 0.1672, 0.1673, 0.558], ["Ga", 0.3326, 0.4985, 0.5582], ["Ga", 0.5003, 0.8316, 0.5579], ["Ga", 0.5006, 0.3333, 0.5573], ["Ga", 0.6684, 0.6669, 0.5585], ["Ga", 0.832, 0.9999, 0.5581], ["Ga", 0.6671, 0.1671, 0.5576], ["Ga", 0.8348, 0.5013, 0.5583], ["Ga", 0.9997, 0.8331, 0.5576], ["Ga", 0.9993, 0.333, 0.5586], ["N", 0.0, 0.5, 0.5439], ["N", 0.1667, 0.8333, 0.5439], ["N", 0.0, 0.0, 0.5439], ["N", 0.1667, 0.3333, 0.5439], ["N", 0.3333, 0.6667, 0.5439], ["N", 0.3333, 0.1667, 0.5439], ["N", 0.5, 0.5, 0.5439], ["N", 0.6667, 0.8333, 0.5439], ["N", 0.5, 0.0, 0.5439], ["N", 0.6667, 0.3333, 0.5439], ["N", 0.8333, 0.6667, 0.5439], ["N", 0.8333, 0.1667, 0.5439], ["Ga", 0.0, 0.5, 0.501], ["Ga", 0.1667, 0.8333, 0.501], ["Ga", 0.0, 0.0, 0.501], ["Ga", 0.1667, 0.3333, 0.501], ["Ga", 0.3333, 0.6667, 0.501], ["Ga", 0.3333, 0.1667, 0.501], ["Ga", 0.5, 0.5, 0.501], ["Ga", 0.6667, 0.8333, 0.501], ["Ga", 0.5, 0.0, 0.501], ["Ga", 0.6667, 0.3333, 0.501], ["Ga", 0.8333, 0.6667, 0.501], ["Ga", 0.8333, 0.1667, 0.501], ["N", 0.1667, 0.6667, 0.487], ["N", 0.3333, 1.0, 0.487], ["N", 0.1667, 0.1667, 0.487], ["N", 0.3333, 0.5, 0.487], ["N", 0.5, 0.8333, 0.487], ["N", 0.5, 0.3333, 0.487], ["N", 0.6667, 0.6667, 0.487], ["N", 0.8333, 1.0, 0.487], ["N", 0.6667, 0.1667, 0.487], ["N", 0.8333, 0.5, 0.487], ["N", 0.0, 0.8333, 0.487], ["N", 1.0, 0.3333, 0.487], ["Ga", 0.1667, 0.6667, 0.4441], ["Ga", 0.3333, 1.0, 0.4441], ["Ga", 0.1667, 0.1667, 0.4441], ["Ga", 0.3333, 0.5, 0.4441], ["Ga", 0.5, 0.8333, 0.4441], ["Ga", 0.5, 0.3333, 0.4441], ["Ga", 0.6667, 0.6667, 0.4441], ["Ga", 0.8333, 1.0, 0.4441], ["Ga", 0.6667, 0.1667, 0.4441], ["Ga", 0.8333, 0.5, 0.4441], ["Ga", 0.0, 0.8333, 0.4441], ["Ga", 1.0, 0.3333, 0.4441], ["N", 0.0, 0.5, 0.4301], ["N", 0.1667, 0.8333, 0.4301], ["N", 0.0, 0.0, 0.4301], ["N", 0.1667, 0.3333, 0.4301], ["N", 0.3333, 0.6667, 0.4301], ["N", 0.3333, 0.1667, 0.4301], ["N", 0.5, 0.5, 0.4301], ["N", 0.6667, 0.8333, 0.4301], ["N", 0.5, 0.0, 0.4301], ["N", 0.6667, 0.3333, 0.4301], ["N", 0.8333, 0.6667, 0.4301], ["N", 0.8333, 0.1667, 0.4301], ["Ga", 0.0, 0.5, 0.3872], ["Ga", 0.1667, 0.8333, 0.3872], ["Ga", 0.0, 0.0, 0.3872], ["Ga", 0.1667, 0.3333, 0.3872], ["Ga", 0.3333, 0.6667, 0.3872], ["Ga", 0.3333, 0.1667, 0.3872], ["Ga", 0.5, 0.5, 0.3872], ["Ga", 0.6667, 0.8333, 0.3872], ["Ga", 0.5, 0.0, 0.3872], ["Ga", 0.6667, 0.3333, 0.3872], ["Ga", 0.8333, 0.6667, 0.3872], ["Ga", 0.8333, 0.1667, 0.3872], ["N", 0.1667, 0.6667, 0.3732], ["N", 0.3333, 1.0, 0.3732], ["N", 0.1667, 0.1667, 0.3732], ["N", 0.3333, 0.5, 0.3732], ["N", 0.5, 0.8333, 0.3732], ["N", 0.5, 0.3333, 0.3732], ["N", 0.6667, 0.6667, 0.3732], ["N", 0.8333, 1.0, 0.3732], ["N", 0.6667, 0.1667, 0.3732], ["N", 0.8333, 0.5, 0.3732], ["N", 0.0, 0.8333, 0.3732], ["N", 1.0, 0.3333, 0.3732], ["H", 0.3333, 1.0, 0.3508], ["H", 0.1667, 0.1667, 0.3508], ["H", 0.3333, 0.5, 0.3508], ["H", 0.5, 0.8333, 0.3508], ["H", 0.6667, 0.6667, 0.3508], ["H", 0.6667, 0.1667, 0.3508], ["H", 0.8333, 0.5, 0.3508], ["H", 0.0, 0.8333, 0.3508], ["H", 1.0, 0.3333, 0.3508], ["Ga", 0.0017, 0.4979, 0.9991], ["Ga", 0.1684, 0.8374, 0.001], ["Ga", 0.9946, 0.9952, 0.0012], ["Ga", 0.1653, 0.3239, 0.9978], ["Ga", 0.3333, 0.6697, 0.9946], ["Ga", 0.3325, 0.1652, 0.0065], ["Ga", 0.5064, 0.4948, 0.0], ["Ga", 0.6615, 0.8296, 0.0012], ["Ga", 0.4977, 0.0005, 0.9965], ["Ga", 0.6652, 0.3339, 0.0007], ["Ga", 0.8316, 0.6629, 0.0021], ["Ga", 0.827, 0.1588, 0.9982], ["N", 0.1664, 0.6663, 0.0125], ["N", 0.3357, 0.9969, 0.0153], ["N", 0.1598, 0.1609, 0.0152], ["N", 0.3335, 0.4974, 0.0102], ["N", 0.4954, 0.8332, 0.0127], ["N", 0.5018, 0.3308, 0.0169], ["N", 0.6673, 0.6672, 0.015], ["N", 0.8298, 0.9975, 0.0142], ["N", 0.6639, 0.1635, 0.0131], ["N", 0.8348, 0.4969, 0.0144], ["N", 0.9993, 0.8322, 0.015], ["N", 0.9983, 0.3279, 0.0116], ["Ga", 0.1672, 0.6665, 0.0559], ["Ga", 0.3346, 0.9985, 0.0576], ["Ga", 0.1647, 0.1662, 0.0577], ["Ga", 0.3335, 0.5003, 0.0551], ["Ga", 0.4984, 0.8335, 0.0558], ["Ga", 0.5017, 0.3343, 0.0584], ["Ga", 0.6668, 0.667, 0.0573], ["Ga", 0.8327, 0.9999, 0.0569], ["Ga", 0.6657, 0.1654, 0.0561], ["Ga", 0.8338, 0.4993, 0.057], ["Ga", 0.0003, 0.8335, 0.0574], ["Ga", 0.9994, 0.3321, 0.0558], ["N", 0.0, 0.5, 0.0709], ["N", 0.1667, 0.8333, 0.0709], ["N", 0.0, 0.0, 0.0709], ["N", 0.1667, 0.3333, 0.0709], ["N", 0.3333, 0.6667, 0.0709], ["N", 0.3333, 0.1667, 0.0709], ["N", 0.5, 0.5, 0.0709], ["N", 0.6667, 0.8333, 0.0709], ["N", 0.5, 0.0, 0.0709], ["N", 0.6667, 0.3333, 0.0709], ["N", 0.8333, 0.6667, 0.0709], ["N", 0.8333, 0.1667, 0.0709], ["Ga", 0.0, 0.5, 0.1138], ["Ga", 0.1667, 0.8333, 0.1138], ["Ga", 0.0, 0.0, 0.1138], ["Ga", 0.1667, 0.3333, 0.1138], ["Ga", 0.3333, 0.6667, 0.1138], ["Ga", 0.3333, 0.1667, 0.1138], ["Ga", 0.5, 0.5, 0.1138], ["Ga", 0.6667, 0.8333, 0.1138], ["Ga", 0.5, 0.0, 0.1138], ["Ga", 0.6667, 0.3333, 0.1138], ["Ga", 0.8333, 0.6667, 0.1138], ["Ga", 0.8333, 0.1667, 0.1138], ["N", 0.1667, 0.6667, 0.1279], ["N", 0.3333, 1.0, 0.1279], ["N", 0.1667, 0.1667, 0.1279], ["N", 0.3333, 0.5, 0.1279], ["N", 0.5, 0.8333, 0.1279], ["N", 0.5, 0.3333, 0.1279], ["N", 0.6667, 0.6667, 0.1279], ["N", 0.8333, 1.0, 0.1279], ["N", 0.6667, 0.1667, 0.1279], ["N", 0.8333, 0.5, 0.1279], ["N", 0.0, 0.8333, 0.1279], ["N", 1.0, 0.3333, 0.1279], ["Ga", 0.1667, 0.6667, 0.1707], ["Ga", 0.3333, 1.0, 0.1707], ["Ga", 0.1667, 0.1667, 0.1707], ["Ga", 0.3333, 0.5, 0.1707], ["Ga", 0.5, 0.8333, 0.1707], ["Ga", 0.5, 0.3333, 0.1707], ["Ga", 0.6667, 0.6667, 0.1707], ["Ga", 0.8333, 1.0, 0.1707], ["Ga", 0.6667, 0.1667, 0.1707], ["Ga", 0.8333, 0.5, 0.1707], ["Ga", 0.0, 0.8333, 0.1707], ["Ga", 1.0, 0.3333, 0.1707], ["N", 0.0, 0.5, 0.1848], ["N", 0.1667, 0.8333, 0.1848], ["N", 0.0, 0.0, 0.1848], ["N", 0.1667, 0.3333, 0.1848], ["N", 0.3333, 0.6667, 0.1848], ["N", 0.3333, 0.1667, 0.1848], ["N", 0.5, 0.5, 0.1848], ["N", 0.6667, 0.8333, 0.1848], ["N", 0.5, 0.0, 0.1848], ["N", 0.6667, 0.3333, 0.1848], ["N", 0.8333, 0.6667, 0.1848], ["N", 0.8333, 0.1667, 0.1848], ["Ga", 0.0, 0.5, 0.2277], ["Ga", 0.1667, 0.8333, 0.2277], ["Ga", 0.0, 0.0, 0.2277], ["Ga", 0.1667, 0.3333, 0.2277], ["Ga", 0.3333, 0.6667, 0.2277], ["Ga", 0.3333, 0.1667, 0.2277], ["Ga", 0.5, 0.5, 0.2277], ["Ga", 0.6667, 0.8333, 0.2277], ["Ga", 0.5, 0.0, 0.2277], ["Ga", 0.6667, 0.3333, 0.2277], ["Ga", 0.8333, 0.6667, 0.2277], ["Ga", 0.8333, 0.1667, 0.2277], ["N", 0.1667, 0.6667, 0.2417], ["N", 0.3333, 1.0, 0.2417], ["N", 0.1667, 0.1667, 0.2417], ["N", 0.3333, 0.5, 0.2417], ["N", 0.5, 0.8333, 0.2417], ["N", 0.5, 0.3333, 0.2417], ["N", 0.6667, 0.6667, 0.2417], ["N", 0.8333, 1.0, 0.2417], ["N", 0.6667, 0.1667, 0.2417], ["N", 0.8333, 0.5, 0.2417], ["N", 0.0, 0.8333, 0.2417], ["N", 1.0, 0.3333, 0.2417], ["H", 0.3333, 1.0, 0.264], ["H", 0.1667, 0.1667, 0.264], ["H", 0.3333, 0.5, 0.264], ["H", 0.5, 0.8333, 0.264], ["H", 0.6667, 0.6667, 0.264], ["H", 0.6667, 0.1667, 0.264], ["H", 0.8333, 0.5, 0.264], ["H", 0.0, 0.8333, 0.264], ["H", 1.0, 0.3333, 0.264], ["Al", 0.6731, 0.1713, 0.9433], ["O", 0.3331, 0.9719, 0.705], ["O", 0.7826, 0.1056, 0.9575], ["N", 0.7348, 0.8087, 0.9086], ["Al", 0.129, 0.5816, 0.8014], ["Al", 0.1356, 0.7822, 0.8948], ["Al", 0.6254, 0.8294, 0.8781], ["O", 0.8978, 0.702, 0.6562], ["O", 0.1371, 0.2061, 0.7973], ["Al", 0.3476, 0.4543, 0.7208], ["N", 0.7955, 0.152, 0.6589], ["N", 0.957, 0.2, 0.751], ["N", 0.4366, 0.2425, 0.7971], ["O", 0.8257, 0.1202, 0.8152], ["O", 0.2116, 0.1135, 0.9147], ["Ti", 0.3402, 0.3432, 0.7981], ["O", 0.2066, 0.4878, 0.7096], ["Al", 0.8416, 0.1656, 0.8914], ["Al", 0.6427, 0.9644, 0.6711], ["Al", 0.5668, 0.4341, 0.9308], ["N", 0.1108, 0.6098, 0.9009], ["O", 0.6931, 0.1167, 0.7394], ["O", 0.6873, 0.8527, 0.7481], ["O", 0.2783, 0.5575, 0.8617], ["O", 0.8993, 0.4933, 0.8631], ["O", 0.1755, 0.0851, 0.7403], ["O", 0.2983, 0.9072, 0.9099], ["O", 0.9498, 0.9499, 0.9602], ["O", 0.9813, 0.0177, 0.6521], ["Al", 0.5619, 0.7134, 0.9311], ["O", 0.89, 0.6665, 0.9631], ["O", 0.5076, 0.4873, 0.6546], ["O", 0.0539, 0.8833, 0.694], ["O", 0.0036, 0.647, 0.809], ["Ti", 0.0797, 0.4825, 0.8704], ["O", 0.2267, 0.9374, 0.8023], ["O", 0.5809, 0.3619, 0.7462], ["O", 0.9105, 0.9379, 0.7786], ["O", 0.9895, 0.7922, 0.9102], ["O", 0.4948, 0.7999, 0.9066], ["Al", 0.5261, 0.7779, 0.729], ["O", 0.0377, 0.4321, 0.8235], ["N", 0.8629, 0.0128, 0.7004], ["N", 0.5555, 0.3507, 0.867], ["O", 0.4882, 0.6222, 0.7083], ["Al", 0.1198, 0.2029, 0.7568], ["O", 0.4967, 0.9741, 0.6527], ["O", 0.7429, 0.2416, 0.9066], ["O", 0.6574, 0.8247, 0.9606], ["O", 0.5941, 0.4875, 0.9669], ["Al", 0.9334, 0.6471, 0.8446], ["O", 0.4784, 0.248, 0.9196], ["O", 0.0103, 0.7833, 0.7504], ["O", 0.2901, 0.3252, 0.8815], ["Al", 0.8067, 0.6953, 0.8978], ["O", 0.1997, 0.4368, 0.9146], ["N", 0.4597, 0.5113, 0.817], ["N", 0.7468, 0.5102, 0.913], ["O", 0.8676, 0.3661, 0.7113], ["Al", 0.3931, 0.0496, 0.7911], ["O", 0.5741, 0.1957, 0.6967], ["Ti", 0.4909, 0.3101, 0.6742], ["Ti", 0.1581, 0.9181, 0.7253], ["N", 0.3718, 0.1557, 0.6534], ["Ti", 0.3343, 0.0712, 0.9408], ["Al", 0.8149, 0.9607, 0.9398], ["Al", 0.0519, 0.7134, 0.6739], ["Al", 0.8483, 0.2856, 0.7474], ["O", 0.0947, 0.5718, 0.7631], ["O", 0.7222, 0.3335, 0.9611], ["O", 0.5306, 0.6219, 0.8685], ["Al", 0.8479, 0.504, 0.9455], ["Ti", 0.8624, 0.859, 0.6826], ["N", 0.7691, 0.6098, 0.7708], ["Al", 0.6558, 0.0362, 0.8351], ["Ti", 0.7528, 0.2838, 0.6813], ["O", 0.1078, 0.3158, 0.6583], ["N", 0.3281, 0.6866, 0.9534], ["O", 0.6912, 0.3692, 0.6547], ["Ti", 0.421, 0.649, 0.8322], ["O", 0.0957, 0.797, 0.8573], ["O", 0.7154, 0.0214, 0.8721], ["N", 0.8199, 0.3781, 0.7789], ["Al", 0.1642, 0.5586, 0.9346], ["Al", 0.6671, 0.4148, 0.78], ["O", 0.1738, 0.8955, 0.9613], ["O", 0.7869, 0.659, 0.8575], ["Al", 0.1698, 0.9575, 0.8359], ["Al", 0.8598, 0.3066, 0.8145], ["Al", 0.2005, 0.6279, 0.7311], ["O", 0.3418, 0.1854, 0.9672], ["O", 0.721, 0.2451, 0.8427], ["Al", 0.3617, 0.5069, 0.8903], ["O", 0.1991, 0.8383, 0.652], ["N", 0.3848, 0.3203, 0.7045], ["Al", 0.3499, 0.9872, 0.6669], ["O", 0.0439, 0.54, 0.657], ["O", 0.5521, 0.9186, 0.7051], ["Ti", 0.9366, 0.6079, 0.771], ["O", 0.5711, 0.8386, 0.8391], ["O", 0.1369, 0.2665, 0.9582], ["N", 0.3106, 0.3617, 0.7567], ["N", 0.4909, 0.0253, 0.9529], ["Al", 0.8025, 0.0359, 0.7373], ["O", 0.1245, 0.695, 0.7072], ["O", 0.0261, 0.9891, 0.8355], ["O", 0.9892, 0.299, 0.8756], ["Al", 0.7362, 0.3823, 0.8836], ["Al", 0.1656, 0.4916, 0.672], ["Ti", 0.4001, 0.2483, 0.7413], ["O", 0.3678, 0.7311, 0.7438], ["Al", 0.004, 0.8331, 0.9479], ["Al", 0.9581, 0.1447, 0.6713], ["O", 0.3279, 0.0988, 0.8533], ["Al", 0.4005, 0.8516, 0.9313], ["O", 0.7924, 0.7377, 0.7129], ["O", 0.0054, 0.4992, 0.9567], ["Ti", 0.8227, 0.776, 0.7526], ["Ti", 0.132, 0.2366, 0.9205], ["Ti", 0.3674, 0.2175, 0.8845], ["N", 0.658, 0.8103, 0.6581], ["Ti", 0.9627, 0.0578, 0.8083], ["Al", 0.5065, 0.6377, 0.6695], ["O", 0.4219, 0.0699, 0.7531], ["O", 0.6694, 0.4408, 0.8189], ["O", 0.4778, 0.5311, 0.9213], ["O", 0.3042, 0.669, 0.8085], ["Al", 0.5163, 0.0491, 0.7235], ["O", 0.3362, 0.6128, 0.6559], ["O", 0.935, 0.1096, 0.9149], ["Al", 0.602, 0.5263, 0.8453], ["O", 0.5222, 0.0589, 0.8162], ["Ti", 0.5477, 0.2473, 0.8325]]}, "structure_after_r2scan": {"lattice_angstrom": [[9.567, 5.524, 0.0], [-9.567, 5.524, 0.0], [0.0, 0.0, 45.633]], "sites_fractional": [["Ga", 0.0047, 0.5044, 0.6162], ["Ga", 0.1706, 0.8349, 0.6125], ["Ga", 0.9994, 0.0009, 0.6135], ["Ga", 0.1601, 0.3272, 0.6164], ["Ga", 0.3351, 0.6627, 0.615], ["Ga", 0.3373, 0.1657, 0.6144], ["Ga", 0.5027, 0.4969, 0.6133], ["Ga", 0.6704, 0.8303, 0.6164], ["Ga", 0.4995, 0.9967, 0.6122], ["Ga", 0.6707, 0.3377, 0.6141], ["Ga", 0.8427, 0.6699, 0.6175], ["Ga", 0.8252, 0.1641, 0.6168], ["N", 0.1711, 0.666, 0.6006], ["N", 0.3355, 0.9997, 0.599], ["N", 0.1694, 0.1684, 0.6014], ["N", 0.3305, 0.4928, 0.6013], ["N", 0.5012, 0.8279, 0.6008], ["N", 0.5037, 0.3336, 0.5998], ["N", 0.673, 0.6654, 0.6016], ["N", 0.8299, 0.0008, 0.6006], ["N", 0.6652, 0.1681, 0.6006], ["N", 0.8398, 0.5037, 0.6014], ["N", 0.0035, 0.8364, 0.6003], ["N", 0.9959, 0.3319, 0.6023], ["Ga", 0.1674, 0.6662, 0.5579], ["Ga", 0.3336, 0.0002, 0.557], ["Ga", 0.1672, 0.1675, 0.5583], ["Ga", 0.3324, 0.4985, 0.5582], ["Ga", 0.5003, 0.8319, 0.558], ["Ga", 0.5006, 0.3333, 0.5575], ["Ga", 0.6686, 0.6673, 0.5586], ["Ga", 0.832, 0.0001, 0.5582], ["Ga", 0.6672, 0.1673, 0.5579], ["Ga", 0.8348, 0.5015, 0.5584], ["Ga", 0.9998, 0.8334, 0.5579], ["Ga", 0.9991, 0.333, 0.5588], ["N", 0.0, 0.5, 0.5439], ["N", 0.1667, 0.8333, 0.5439], ["N", 0.0, 0.0, 0.5439], ["N", 0.1667, 0.3333, 0.5439], ["N", 0.3333, 0.6667, 0.5439], ["N", 0.3333, 0.1667, 0.5439], ["N", 0.5, 0.5, 0.5439], ["N", 0.6667, 0.8333, 0.5439], ["N", 0.5, 0.0, 0.5439], ["N", 0.6667, 0.3333, 0.5439], ["N", 0.8333, 0.6667, 0.5439], ["N", 0.8333, 0.1667, 0.5439], ["Ga", 0.0, 0.5, 0.501], ["Ga", 0.1667, 0.8333, 0.501], ["Ga", 0.0, 0.0, 0.501], ["Ga", 0.1667, 0.3333, 0.501], ["Ga", 0.3333, 0.6667, 0.501], ["Ga", 0.3333, 0.1667, 0.501], ["Ga", 0.5, 0.5, 0.501], ["Ga", 0.6667, 0.8333, 0.501], ["Ga", 0.5, 0.0, 0.501], ["Ga", 0.6667, 0.3333, 0.501], ["Ga", 0.8333, 0.6667, 0.501], ["Ga", 0.8333, 0.1667, 0.501], ["N", 0.1667, 0.6667, 0.487], ["N", 0.3333, 1.0, 0.487], ["N", 0.1667, 0.1667, 0.487], ["N", 0.3333, 0.5, 0.487], ["N", 0.5, 0.8333, 0.487], ["N", 0.5, 0.3333, 0.487], ["N", 0.6667, 0.6667, 0.487], ["N", 0.8333, 1.0, 0.487], ["N", 0.6667, 0.1667, 0.487], ["N", 0.8333, 0.5, 0.487], ["N", 0.0, 0.8333, 0.487], ["N", 1.0, 0.3333, 0.487], ["Ga", 0.1667, 0.6667, 0.4441], ["Ga", 0.3333, 1.0, 0.4441], ["Ga", 0.1667, 0.1667, 0.4441], ["Ga", 0.3333, 0.5, 0.4441], ["Ga", 0.5, 0.8333, 0.4441], ["Ga", 0.5, 0.3333, 0.4441], ["Ga", 0.6667, 0.6667, 0.4441], ["Ga", 0.8333, 1.0, 0.4441], ["Ga", 0.6667, 0.1667, 0.4441], ["Ga", 0.8333, 0.5, 0.4441], ["Ga", 0.0, 0.8333, 0.4441], ["Ga", 1.0, 0.3333, 0.4441], ["N", 0.0, 0.5, 0.4301], ["N", 0.1667, 0.8333, 0.4301], ["N", 0.0, 0.0, 0.4301], ["N", 0.1667, 0.3333, 0.4301], ["N", 0.3333, 0.6667, 0.4301], ["N", 0.3333, 0.1667, 0.4301], ["N", 0.5, 0.5, 0.4301], ["N", 0.6667, 0.8333, 0.4301], ["N", 0.5, 0.0, 0.4301], ["N", 0.6667, 0.3333, 0.4301], ["N", 0.8333, 0.6667, 0.4301], ["N", 0.8333, 0.1667, 0.4301], ["Ga", 0.0, 0.5, 0.3872], ["Ga", 0.1667, 0.8333, 0.3872], ["Ga", 0.0, 0.0, 0.3872], ["Ga", 0.1667, 0.3333, 0.3872], ["Ga", 0.3333, 0.6667, 0.3872], ["Ga", 0.3333, 0.1667, 0.3872], ["Ga", 0.5, 0.5, 0.3872], ["Ga", 0.6667, 0.8333, 0.3872], ["Ga", 0.5, 0.0, 0.3872], ["Ga", 0.6667, 0.3333, 0.3872], ["Ga", 0.8333, 0.6667, 0.3872], ["Ga", 0.8333, 0.1667, 0.3872], ["N", 0.1667, 0.6667, 0.3732], ["N", 0.3333, 1.0, 0.3732], ["N", 0.1667, 0.1667, 0.3732], ["N", 0.3333, 0.5, 0.3732], ["N", 0.5, 0.8333, 0.3732], ["N", 0.5, 0.3333, 0.3732], ["N", 0.6667, 0.6667, 0.3732], ["N", 0.8333, 1.0, 0.3732], ["N", 0.6667, 0.1667, 0.3732], ["N", 0.8333, 0.5, 0.3732], ["N", 0.0, 0.8333, 0.3732], ["N", 1.0, 0.3333, 0.3732], ["H", 0.3333, 1.0, 0.3508], ["H", 0.1667, 0.1667, 0.3508], ["H", 0.3333, 0.5, 0.3508], ["H", 0.5, 0.8333, 0.3508], ["H", 0.6667, 0.6667, 0.3508], ["H", 0.6667, 0.1667, 0.3508], ["H", 0.8333, 0.5, 0.3508], ["H", 0.0, 0.8333, 0.3508], ["H", 1.0, 0.3333, 0.3508], ["Ga", 0.001, 0.5012, 0.9991], ["Ga", 0.168, 0.8406, 0.0006], ["Ga", 0.9942, 0.9986, 0.0011], ["Ga", 0.1649, 0.3273, 0.9984], ["Ga", 0.3324, 0.6744, 0.9947], ["Ga", 0.3319, 0.1673, 0.0064], ["Ga", 0.5058, 0.4976, 0.0002], ["Ga", 0.6613, 0.8326, 0.0011], ["Ga", 0.4971, 0.0039, 0.9963], ["Ga", 0.6648, 0.337, 0.0009], ["Ga", 0.8317, 0.6668, 0.0022], ["Ga", 0.8265, 0.1619, 0.9984], ["N", 0.1651, 0.6692, 0.0128], ["N", 0.3354, 0.9996, 0.0153], ["N", 0.1599, 0.1636, 0.0153], ["N", 0.3334, 0.5009, 0.0103], ["N", 0.4956, 0.8366, 0.0128], ["N", 0.5013, 0.3331, 0.017], ["N", 0.6671, 0.6702, 0.0151], ["N", 0.8295, 0.0005, 0.0142], ["N", 0.6638, 0.1666, 0.0132], ["N", 0.8347, 0.5004, 0.0144], ["N", 0.9993, 0.8358, 0.0151], ["N", 0.9976, 0.331, 0.0118], ["Ga", 0.1669, 0.667, 0.0559], ["Ga", 0.3346, 0.9987, 0.0574], ["Ga", 0.1646, 0.1664, 0.0577], ["Ga", 0.3334, 0.5009, 0.0551], ["Ga", 0.4983, 0.834, 0.0557], ["Ga", 0.5016, 0.3344, 0.0584], ["Ga", 0.6668, 0.6674, 0.0573], ["Ga", 0.8326, 0.0003, 0.0569], ["Ga", 0.6655, 0.1657, 0.0561], ["Ga", 0.8338, 0.4998, 0.057], ["Ga", 0.0004, 0.834, 0.0573], ["Ga", 0.9992, 0.3326, 0.0558], ["N", 0.0, 0.5, 0.0709], ["N", 0.1667, 0.8333, 0.0709], ["N", 0.0, 0.0, 0.0709], ["N", 0.1667, 0.3333, 0.0709], ["N", 0.3333, 0.6667, 0.0709], ["N", 0.3333, 0.1667, 0.0709], ["N", 0.5, 0.5, 0.0709], ["N", 0.6667, 0.8333, 0.0709], ["N", 0.5, 0.0, 0.0709], ["N", 0.6667, 0.3333, 0.0709], ["N", 0.8333, 0.6667, 0.0709], ["N", 0.8333, 0.1667, 0.0709], ["Ga", 0.0, 0.5, 0.1138], ["Ga", 0.1667, 0.8333, 0.1138], ["Ga", 0.0, 0.0, 0.1138], ["Ga", 0.1667, 0.3333, 0.1138], ["Ga", 0.3333, 0.6667, 0.1138], ["Ga", 0.3333, 0.1667, 0.1138], ["Ga", 0.5, 0.5, 0.1138], ["Ga", 0.6667, 0.8333, 0.1138], ["Ga", 0.5, 0.0, 0.1138], ["Ga", 0.6667, 0.3333, 0.1138], ["Ga", 0.8333, 0.6667, 0.1138], ["Ga", 0.8333, 0.1667, 0.1138], ["N", 0.1667, 0.6667, 0.1279], ["N", 0.3333, 1.0, 0.1279], ["N", 0.1667, 0.1667, 0.1279], ["N", 0.3333, 0.5, 0.1279], ["N", 0.5, 0.8333, 0.1279], ["N", 0.5, 0.3333, 0.1279], ["N", 0.6667, 0.6667, 0.1279], ["N", 0.8333, 1.0, 0.1279], ["N", 0.6667, 0.1667, 0.1279], ["N", 0.8333, 0.5, 0.1279], ["N", 0.0, 0.8333, 0.1279], ["N", 1.0, 0.3333, 0.1279], ["Ga", 0.1667, 0.6667, 0.1707], ["Ga", 0.3333, 1.0, 0.1707], ["Ga", 0.1667, 0.1667, 0.1707], ["Ga", 0.3333, 0.5, 0.1707], ["Ga", 0.5, 0.8333, 0.1707], ["Ga", 0.5, 0.3333, 0.1707], ["Ga", 0.6667, 0.6667, 0.1707], ["Ga", 0.8333, 1.0, 0.1707], ["Ga", 0.6667, 0.1667, 0.1707], ["Ga", 0.8333, 0.5, 0.1707], ["Ga", 0.0, 0.8333, 0.1707], ["Ga", 1.0, 0.3333, 0.1707], ["N", 0.0, 0.5, 0.1848], ["N", 0.1667, 0.8333, 0.1848], ["N", 0.0, 0.0, 0.1848], ["N", 0.1667, 0.3333, 0.1848], ["N", 0.3333, 0.6667, 0.1848], ["N", 0.3333, 0.1667, 0.1848], ["N", 0.5, 0.5, 0.1848], ["N", 0.6667, 0.8333, 0.1848], ["N", 0.5, 0.0, 0.1848], ["N", 0.6667, 0.3333, 0.1848], ["N", 0.8333, 0.6667, 0.1848], ["N", 0.8333, 0.1667, 0.1848], ["Ga", 0.0, 0.5, 0.2277], ["Ga", 0.1667, 0.8333, 0.2277], ["Ga", 0.0, 0.0, 0.2277], ["Ga", 0.1667, 0.3333, 0.2277], ["Ga", 0.3333, 0.6667, 0.2277], ["Ga", 0.3333, 0.1667, 0.2277], ["Ga", 0.5, 0.5, 0.2277], ["Ga", 0.6667, 0.8333, 0.2277], ["Ga", 0.5, 0.0, 0.2277], ["Ga", 0.6667, 0.3333, 0.2277], ["Ga", 0.8333, 0.6667, 0.2277], ["Ga", 0.8333, 0.1667, 0.2277], ["N", 0.1667, 0.6667, 0.2417], ["N", 0.3333, 1.0, 0.2417], ["N", 0.1667, 0.1667, 0.2417], ["N", 0.3333, 0.5, 0.2417], ["N", 0.5, 0.8333, 0.2417], ["N", 0.5, 0.3333, 0.2417], ["N", 0.6667, 0.6667, 0.2417], ["N", 0.8333, 1.0, 0.2417], ["N", 0.6667, 0.1667, 0.2417], ["N", 0.8333, 0.5, 0.2417], ["N", 0.0, 0.8333, 0.2417], ["N", 1.0, 0.3333, 0.2417], ["H", 0.3333, 1.0, 0.264], ["H", 0.1667, 0.1667, 0.264], ["H", 0.3333, 0.5, 0.264], ["H", 0.5, 0.8333, 0.264], ["H", 0.6667, 0.6667, 0.264], ["H", 0.6667, 0.1667, 0.264], ["H", 0.8333, 0.5, 0.264], ["H", 0.0, 0.8333, 0.264], ["H", 1.0, 0.3333, 0.264], ["Al", 0.6732, 0.178, 0.9433], ["O", 0.3329, 0.9776, 0.7063], ["O", 0.7811, 0.1107, 0.9578], ["N", 0.7371, 0.8207, 0.9084], ["Al", 0.1265, 0.5889, 0.8009], ["Al", 0.1337, 0.7931, 0.8936], ["Al", 0.6259, 0.8403, 0.8782], ["O", 0.8982, 0.7036, 0.6562], ["O", 0.1469, 0.2119, 0.7974], ["Al", 0.3491, 0.4593, 0.7203], ["N", 0.7941, 0.1504, 0.6601], ["N", 0.9648, 0.213, 0.7543], ["N", 0.4568, 0.2648, 0.7961], ["O", 0.8237, 0.1259, 0.8145], ["O", 0.2112, 0.1281, 0.9153], ["Ti", 0.347, 0.3534, 0.7978], ["O", 0.2051, 0.4897, 0.7096], ["Al", 0.8442, 0.1777, 0.8914], ["Al", 0.6348, 0.9656, 0.6708], ["Al", 0.5647, 0.4422, 0.9308], ["N", 0.1116, 0.6209, 0.9007], ["O", 0.6994, 0.1147, 0.7407], ["O", 0.6787, 0.8471, 0.7474], ["O", 0.2783, 0.57, 0.8623], ["O", 0.8977, 0.5038, 0.8635], ["O", 0.1809, 0.0937, 0.7408], ["O", 0.2959, 0.9162, 0.9098], ["O", 0.9486, 0.9555, 0.9603], ["O", 0.9774, 0.0193, 0.6525], ["Al", 0.5666, 0.7249, 0.9305], ["O", 0.8912, 0.6738, 0.9633], ["O", 0.5078, 0.4903, 0.6546], ["O", 0.0543, 0.8878, 0.6941], ["O", 0.0006, 0.6531, 0.808], ["Ti", 0.0774, 0.4966, 0.8697], ["O", 0.2304, 0.9555, 0.8018], ["O", 0.5903, 0.3714, 0.7444], ["O", 0.9028, 0.9584, 0.7717], ["O", 0.9896, 0.8018, 0.9103], ["O", 0.4944, 0.8088, 0.907], ["Al", 0.5207, 0.7803, 0.7284], ["O", 0.0384, 0.4407, 0.8233], ["N", 0.8775, 0.018, 0.7034], ["N", 0.5575, 0.3563, 0.866], ["O", 0.4867, 0.6262, 0.7077], ["Al", 0.1296, 0.2161, 0.7565], ["O", 0.4928, 0.9775, 0.6529], ["O", 0.7441, 0.2517, 0.9069], ["O", 0.658, 0.8306, 0.9607], ["O", 0.5917, 0.4905, 0.967], ["Al", 0.923, 0.6498, 0.843], ["O", 0.477, 0.2579, 0.919], ["O", 0.0074, 0.7916, 0.7504], ["O", 0.2922, 0.3394, 0.8809], ["Al", 0.8077, 0.7061, 0.8977], ["O", 0.2054, 0.4481, 0.9164], ["N", 0.4594, 0.52, 0.8176], ["N", 0.7458, 0.5201, 0.9135], ["O", 0.8678, 0.366, 0.7116], ["Al", 0.3994, 0.066, 0.7922], ["O", 0.5761, 0.1982, 0.6977], ["Ti", 0.4913, 0.3161, 0.674], ["Ti", 0.1583, 0.9273, 0.7255], ["N", 0.37, 0.1587, 0.6543], ["Ti", 0.3364, 0.0831, 0.9398], ["Al", 0.8163, 0.9693, 0.9396], ["Al", 0.0505, 0.7161, 0.6741], ["Al", 0.8485, 0.2875, 0.748], ["O", 0.0912, 0.5753, 0.7628], ["O", 0.7219, 0.3393, 0.9614], ["O", 0.5294, 0.6322, 0.8686], ["Al", 0.8458, 0.5105, 0.9458], ["Ti", 0.8658, 0.8662, 0.6831], ["N", 0.7661, 0.6148, 0.7702], ["Al", 0.6563, 0.0459, 0.8356], ["Ti", 0.7527, 0.2845, 0.6818], ["O", 0.1071, 0.317, 0.6587], ["N", 0.3222, 0.6977, 0.9541], ["O", 0.6901, 0.3696, 0.655], ["Ti", 0.4183, 0.659, 0.8325], ["O", 0.0853, 0.8012, 0.8562], ["O", 0.7168, 0.0329, 0.8724], ["N", 0.8147, 0.3796, 0.7791], ["Al", 0.1626, 0.5679, 0.9345], ["Al", 0.6656, 0.4201, 0.7796], ["O", 0.1742, 0.9043, 0.9616], ["O", 0.7834, 0.6681, 0.8581], ["Al", 0.1537, 0.9598, 0.8342], ["Al", 0.8643, 0.3137, 0.8132], ["Al", 0.1966, 0.6291, 0.7309], ["O", 0.3428, 0.1917, 0.9673], ["O", 0.7336, 0.2581, 0.8429], ["Al", 0.3612, 0.5186, 0.8907], ["O", 0.1986, 0.8415, 0.6526], ["N", 0.3876, 0.3257, 0.7046], ["Al", 0.3477, 0.9905, 0.668], ["O", 0.0435, 0.5416, 0.6571], ["O", 0.5497, 0.9229, 0.7051], ["Ti", 0.9356, 0.6166, 0.7695], ["O", 0.5683, 0.8491, 0.8397], ["O", 0.1332, 0.2702, 0.959], ["N", 0.3193, 0.3723, 0.7565], ["N", 0.4907, 0.0329, 0.9529], ["Al", 0.8164, 0.0365, 0.7416], ["O", 0.1191, 0.6957, 0.7075], ["O", 0.002, 0.9792, 0.8298], ["O", 0.9939, 0.3153, 0.8772], ["Al", 0.7378, 0.3936, 0.8846], ["Al", 0.1648, 0.4934, 0.6719], ["Ti", 0.4106, 0.2569, 0.7414], ["O", 0.3632, 0.7327, 0.7437], ["Al", 0.0051, 0.8406, 0.9479], ["Al", 0.9583, 0.1464, 0.6726], ["O", 0.29, 0.0958, 0.8554], ["Al", 0.3975, 0.8594, 0.9313], ["O", 0.7878, 0.7325, 0.7115], ["O", 0.0033, 0.5044, 0.9567], ["Ti", 0.8142, 0.7768, 0.7504], ["Ti", 0.1319, 0.248, 0.9211], ["Ti", 0.3603, 0.2251, 0.8834], ["N", 0.6567, 0.8154, 0.6585], ["Ti", 0.9598, 0.071, 0.8039], ["Al", 0.5068, 0.6413, 0.6693], ["O", 0.433, 0.0825, 0.7542], ["O", 0.6865, 0.4663, 0.8192], ["O", 0.4802, 0.5426, 0.9214], ["O", 0.301, 0.6781, 0.809], ["Al", 0.5232, 0.0548, 0.7248], ["O", 0.3355, 0.6145, 0.6558], ["O", 0.9349, 0.1198, 0.9151], ["Al", 0.6015, 0.5381, 0.8456], ["O", 0.5246, 0.0746, 0.8181], ["Ti", 0.577, 0.2763, 0.8314]]}, "definitions": "The barrier for holes is the channel's valence edge less the insulator's, and that for electrons is the insulator's conduction edge less the channel's. By our own rule, the glass's valence edge passes over one filled level for every 20 anions, which in oxides usually puts it 0.2 to 0.7 eV under the highest, and with nitrogen can put it further. Its conduction edge passes over up to as many empty levels that are spread over fewer than ten atoms.", "run_times": ["r²SCAN and HSE06 on the channel's crystal (4 atoms): 11 s on 16 vCPUs (Intel Xeon).", "melt, quench and vibrations of the glass with PET-MAD, 6 runs (125 atoms): 2,879 to 2,995 s each on 4 vCPUs (AMD EPYC).", "r²SCAN relaxation of the glass in the DFT code, 6 runs (125 atoms): 216 to 622 s each on 16 vCPUs (Intel Xeon).", "levels of the glass in the DFT code, once with HSE06 and twice with dielectric-dependent PBE0, 6 runs (125 atoms): 297 to 568 s each on 16 vCPUs (Intel Xeon).", "melt and quench of the insulator on the channel with PET-MAD, 10 runs (301 atoms): 1,548 to 1,839 s each on 16 vCPUs (AMD EPYC).", "r²SCAN relaxation of the stack in the DFT code, 10 runs (391 atoms): 313 to 808 s each on 16 vCPUs (Intel Xeon)."]}